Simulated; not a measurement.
{"formula": "TlAgICl", "space_group": "P3m1", "property": "spin–orbit splittings at the band edges", "method": {"name": "r²SCAN with spin–orbit coupling", "program": "dft", "known_error": "In our tests on 11 semiconductors with no atom heavier than tellurium, r²SCAN's split-off energies were typically 5% under the measured ones (in Carrier and Wei, arXiv:cond-mat/0403409), while its gaps are usually too narrow, and its spin splittings have had only one test against measurement (Sakano et al., arXiv:1205.3005)."}, "notes": ["The bands, and so the gap, were made self-consistent with spin–orbit coupling, with no atom moved.", "The remaining notes are on the crystal's structure and ground state.", "r²SCAN+rVV10 puts Cu's and Ag's filled d levels too high, so such a compound's gap is typically 1 to 2 eV too narrow, and can close.", "With spin–orbit coupling a gap in r²SCAN+rVV10 is usually too narrow, so it needn't be nearer the real one than the gap without."], "values": {"r²SCAN_gap_without_the_coupling_eV": 2.56, "r²SCAN_gap_with_the_coupling_eV": 2.32, "valence_top_at": "A", "conduction_bottom_at": "A", "valence_spin_splitting_meV": 0, "valence_spin_splitting_coefficient_α_eV_Å": "under 0.05", "conduction_spin_splitting_meV": 0, "conduction_spin_splitting_coefficient_α_eV_Å": 0.06}, "structure": {"cell": {"a": 4.649, "c": 7.329}, "sites": [["Tl", "1a", 0, 0, 0], ["Ag", "1b", "1/3", "2/3", 0.4613], ["I", "1c", "2/3", "1/3", 0.3381], ["Cl", "1b", "1/3", "2/3", 0.8103]], "relaxed_in": "r²SCAN+rVV10", "starting_structure": "a calculated one from the Alexandria database"}, "ground_state": {"method": "r²SCAN+rVV10", "program": "dft", "energy_above_hull_meV_per_atom": 62, "magnetic_order": "none"}, "notes_on_the_results": {"notes": ["Without the coupling, neither edge is a threefold level that lies clear of the other bands, so no split-off energy is given.", "Spins at the valence edge: the band's two branches lie within 1 meV of each other. Near A they have no splitting that is linear in k, or one with a coefficient under 0.05 eV Å. The fit gives about 0.005, which is too small to be resolved here.", "Spins at the conduction edge: the band's two branches lie within 1 meV of each other. Near A they part by 2αk, with a linear coefficient α of 0.06 eV Å across [0 0 1] and next to nothing along it. The spins circle round the point at right angles to k, in Rashba's pattern. Their component along any one axis makes up at most 50% of their squared length, with each direction of k weighted by its splitting squared. Rashba's pattern makes up 100% of the spins' squared length, with the same weights."]}, "run_times": {"this_property": ["r²SCAN single point, 2 runs (4 atoms): 6 s (100 k-points) and 12 s (320 k-points) on 4 vCPUs (Intel Xeon).", "r²SCAN single point with band energies, 2 runs (4 atoms, 100 k-points): 6 s (bands at 7 k-points) and 13 s (bands at 69 k-points) on 4 vCPUs (Intel Xeon).", "r²SCAN+SOC single point with band energies (4 atoms, 100 k-points, with a search for the band edges over many further k-points): 36 s on 16 vCPUs (Intel Xeon).", "Together these used 12 vCPU-minutes."]}}